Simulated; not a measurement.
{"formula": "ScPd5S", "space_group": "P4/mmm", "property": "surface energy and work function", "of": {"face": "(1 0 0)", "terminations": ["ScPd2, with Pd3S at 1.99 Å beneath it as cut", "Pd3S, with ScPd2 at 1.99 Å beneath it as cut"]}, "method": {"name": "r²SCAN on a slab", "program": "dft", "known_error": "In our r²SCAN tests, work functions were 0.2 eV too low on average and up to 0.7 (37 faces of 16 crystals), and five elements' mean surface energies within 21% of measurement; compounds' are untested."}, "notes": ["The surface stress is rough: in our test on one face of a metal, it went from 0.8 to 1.9 N/m with the mesh and the thickness.", "The cut breaks 21.8 Pd–Pd (2.81 to 2.82 Å), 14.5 Sc–Pd (2.81 to 2.82 Å) and 7.3 Pd–S (2.48 Å) bonds per nm², for the two new faces together.", "The slab's two sides differ, so its energy and stress are their means, and any pair of numbers is in the order of the terminations.", "The slab is bare and stoichiometric. A learned potential (PET-OMat) chose its cut and starting positions, from which r²SCAN relaxed it, with its middle held. A reconstruction may have been missed, and no other thickness was tried."], "values": {"mean_surface_energy_J_per_m2": 1.41, "work_function_eV": [4.11, 4.72], "mean_tensile_surface_stress_averaged_over_directions_N_per_m": 1.4, "outer_atoms_move_out_from_slab_middle_A": [{"Sc": -0.12, "Pd": 0.01}, {"Pd": -0.1, "S": 0.0}]}, "structure": {"cell": {"a": 3.989, "c": 6.898}, "sites": [["Sc", "1a", 0, 0, 0], ["Pd", "1c", 0.5, 0.5, 0], ["Pd", "4i", 0, 0.5, 0.2862], ["S", "1d", 0.5, 0.5, 0.5]], "relaxed_in": "r²SCAN", "starting_structure": "a calculated one, made by putting other elements into a structure from the Materials Project or the Crystallography Open Database and relaxing it with the learned potential PET-OMat", "slab": {"atoms": 28, "thickness_A": 16.0, "surface_cell": {"a": 3.99, "b": 6.9, "gamma": 90.0}}}, "ground_state": {"method": "r²SCAN", "program": "dft", "energy_above_hull_meV_per_atom": 71, "magnetic_order": "none"}, "notes_on_the_results": {"notes": ["Another cut of this face gives 1.42 J/m²."]}, "run_times": {"this_property": ["The learned potential PET-OMat, first guess at the structure, which DFT may not use (7 atoms): 11 s on 4 vCPUs (AMD EPYC).", "The learned potential PET-OMat, screening and relaxations of candidate slabs, 3 runs (at most 112 atoms): from 42 s (1 face) to 2.9 min (13 faces) on 16 vCPUs, summing to 4.3 min.", "r²SCAN relaxation in a fixed cell, 5 runs (cell with vacuum): from 38 s (28 atoms, 49 k-points, 4 steps) to 1.9 min (28 atoms, 60 k-points, 5 steps) on 16 vCPUs, summing to 5.7 min.", "r²SCAN single point, 8 runs: from 10 s (14 atoms, 10×10×10 k-mesh) to 2.8 min (56 atoms, 56 k-points, cell with vacuum) on 16 vCPUs, summing to 8.4 min.", "r²SCAN single point, 2 runs (7 atoms): 76 s (1,904 k-points) and 1.9 min (1,862 k-points) on 4 vCPUs (Intel Xeon).", "Together these used 5.1 vCPU-hours.", "These runs were for 5 cuts of its faces together."]}}